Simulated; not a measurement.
{"title": "A matched pair for the selective deposition of Ru: Ru(EtCp)₂, with SiMe₃(NMe₂) as the inhibitor, on O-covered W and on SiOCH", "precursor": "Ru(EtCp)₂ [bis(ethylcyclopentadienyl)ruthenium]", "inhibitor": "SiMe₃(NMe₂) [(dimethylamino)trimethylsilane]", "co-reactant": "H₂ [hydrogen]", "series": ["Selective deposition: Ru(EtCp)₂ [bis(ethylcyclopentadienyl)ruthenium], after SiMe₃(NMe₂) [(dimethylamino)trimethylsilane], on two surfaces. The first is each member in turn, and the second is methylated amorphous SiO₂ (a model of SiOCH), with 2.8 Si–CH₃ and 1.4 OH per nm²"], "method": "Plane-wave PAW DFT, on periodic slabs. Learned potentials quenched any glass and proposed the poses and paths, and r²SCAN+rVV10 refined the lowest, so it gives the structures, bond lengths and charges. The other functionals' energies are single points on those structures, with hybrids only where the slab has a gap. A lower pose or path may exist, and only a few sorts of first reaction were searched. On a layer those were up to three sorts at what is left of the surface, and one attack on the inhibitor.", "known_errors": "Such calculations failed our test of whether they predict a measured selectivity. A kinetic rule, which we fixed beforehand, turned their energies into a call of growth on one surface, on the other, or with no selectivity. It was right for 22 of 50 published cases (44%), where always saying “no selectivity” is right for 25. Of the 25 selective cases it got 6 and had 3 backwards, and it called 9 of the other 25 selective. Where all the functionals agreed it was right for 19 of 38. On 24 further cases it got 11, as does that same guess. This tests the slabs, the energies and that rule together, and says nothing of any one energy's accuracy. The simpler comparisons of rates that are given here weren't tested themselves, and neither they nor the methods' agreement should be read as a forecast of whether or where a film grows. Each surface is one small, ideal patch, which is taken to stay as it is. A rate is that of the most reactive site that was found, however scarce, so a face with few such sites can seem as reactive as one with many. Steps, grain boundaries, dirt, later reactions, the precursor's decomposition in the gas and the growth of nuclei are left out, so a ratio of first steps' rates isn't a film's selectivity. This method's transition states missed our check against measurements: r²SCAN+rVV10 put 18 of 19, mostly of small molecules on silicon and metals, lower against the gas than experiments do, and was off by 0.38 eV on average (76% of their mean size, or 3.7 decades in a rate at 250 °C), and rev-vdW-DF2 by 0.30 eV (59%). A second check judged r²SCAN+rVV10's mean errors by pass marks that we fixed beforehand. Its measurements are mostly of small molecules, and its desorptions mostly of weakly bound ones, near 200 K. The 55 free-energy barriers to desorption from metals were 22% off, mostly too high, which passes, but is no better than guessing one value for all (rev-vdW-DF2 was 30% off, mostly too low, and misses). Without Au and Ag r²SCAN+rVV10's error is 32%, which would miss. The 31 on bare oxides and graphite were 18% off, which passes (rev-vdW-DF2 was 29% off, and misses). The 20 prefactors of desorption were 1.5 decades off, mostly too high, which only just passes, but is no better than guessing one value for all. The 16 free-energy barriers to a first reaction on metals were 26% off, mostly too low, which misses (rev-vdW-DF2 was 26% off, mostly too low, and misses). The 14 free-energy barriers to a layer's decomposition on metals were 51% off, mostly too high, which misses, and is no better than guessing one value for all (rev-vdW-DF2 was 50% off, and misses). The worst was four times too high, in a perfect layer that left its fragments no free site, and 3 more layers gave no value. The 10 chances that a precursor reacts at a collision were 4.2 decades off, too high in 8, which misses, and is no better than guessing one value for all (rev-vdW-DF2 was 4.0 decades off, too high in 8, and misses). About half of those references are our estimates from the dose that saturates a face, whereas the calculation is for its best site. The 12 chances that H₂ or CH₄ reacts at a collision with a metal were 1.6 decades off, too high in 12, which passes (rev-vdW-DF2 was 1.0 decades off, too high in 10, and passes). The 43 full layers' densities were 27% off, which misses. On metals the outcome was right for 42 of 43 molecules that react on heating, and 18 of 27 that leave whole, which misses. Another 5 of its slowest cases hadn't ended. No rate was checked for a precursor of Mo, Ru or Hf, on a native oxide, or for any precursor on a layer. The SiOCH slab may not be in its lowest form. ", "definitions": "Energies are electronic ones, in eV, with no zero-point term. A binding energy, a top and a reaction energy count from the surface and the molecule apart, and are negative where they lie lower. A reaction's top is its highest saddle, or what stands in for one, and its products may lie higher still. Its barrier is that top above the whole molecule's bound state, as it's given. No barrier was searched between that state and the gas or a path's start, so the desorption barrier is taken as the binding's size. A reaction's values are those of the site where its path was followed, and its product may lie lower at another. A table of the fastest reaction's rates takes each method's own fastest at each temperature. But on a layer each reaction's way in from the gas was followed too, and gives the top where it's the harder step. A layer's loss counts from the intact layer, with any co-reactant apart. It's that of one of the better-held molecules, so a weaker one may go sooner, and the last ones later. A method that has no value for it is given r²SCAN+rVV10's in the fates. Those and the uptakes are a freshly dosed layer's, before any co-reactant. A star marks what is bound to the surface, and ·H a molecule or ligand that has taken up a hydrogen.", "rates": {"about": "Rates are by transition-state theory, from each named method's energies on r²SCAN+rVV10's structures, with a value for each temperature. The spread is the range of the methods' logarithms. rev-vdW-DF2 and optB88-vdW are close kin, so their agreement shows little. Gases are ideal, with their translation, rigid rotation, symmetry number and spin. Calculated vibrations are r²SCAN+rVV10's harmonic ones, of the whole molecule and of the surface's light atoms that it engages. A small imaginary one counts as real, and any under 50 cm⁻¹ is raised to that. Estimated vibrations come from a rule of ours, which turns a gas's rigid motions into soft vibrations and is fitted to calculated ones, so their prefactors are only typical ones. On 919 calculated states, most of them outside that fit, it misses the free energy's thermal part by 12% on average (about 13-fold in a rate at 280 °C), and by far more with bulky ligands, so it's shifted to match a like calculated state where there is one. For a bulky precursor that is bonded or reacting on an insulator's layer, that shift instead comes from fits of ours to how tightly its structure is held, made on about 4,000 calculated states. With each face left out in turn, they miss those states' thermal part by 5% on average (about threefold in a rate at 250 °C). They're less sure in the most crowded states, and at a top that is no saddle. On a conductor's layer the same fits are used, and are less sure, since they were made on insulators. They're corrected there by half of their mean miss on the clean face, for that precursor or else for others. Every site is taken to cover 0.2 nm², to match the calculated one, to ignore its neighbours and to trap each molecule that strikes it while it's empty. Desorption follows from that by detailed balance. “At once” marks a constant over kT/h, about 10¹³ s⁻¹, where this theory fails and no spread is given. A reaction's rate is how fast an unreacted site is converted for good, if that were its only reaction. A product can fall back until its by-product leaves, or until a further step uses it up, which is assumed to take a second. Only the time that a site spends unreacted is counted, so a rate can exceed that step's. A layer's group that leaves as a molecule counts as lost only once it's in the gas. An H atom that splits off an arriving molecule on a metal is assumed not to return. The rate includes the wait for a molecule, so it can't exceed the collisions, and methods that all reach that limit may still differ on the barrier. Tunnelling, other conformers and a weakly bound molecule's free gliding are left out, so the spread isn't the whole error. These are single steps on an ideal face, and not rates of growth.", "celsius": [150, 250, 350], "pressures_Pa": {"precursor": 10, "inhibitor": 100, "co-reactant": 100}}, "surfaces": {"O-covered W": {"is": "W(110), with half a layer of O in threefold hollows (2×1)", "work_function_eV": {"r²SCAN+rVV10": 5.13}}, "SiOCH": {"is": "methylated amorphous SiO₂ (a model of SiOCH), with 2.8 Si–CH₃ and 1.4 OH per nm²", "note": "This is one patch of 1.5 nm² of one glass, whose sites differ from each other and from other patches'. It has strained small rings, and hollows about 5 Å deep. Its methyls are all on top, where a real low-k film also has them inside, and often pores.", "slab's_band_edges_from_the_vacuum_eV": {"r²SCAN+rVV10": {"highest_filled": -7.73, "lowest_empty": -1.43}, "HSE06-D3(BJ)": {"highest_filled": -8.57, "lowest_empty": -1.24}}}}, "precursor_on_the_clean_surfaces": {"O-covered W": {"cell": "1.13 nm², 72 atoms before the gas, 3×3 k-points and 540 eV", "whole_molecule": {"held_by": "no bond or hydrogen bond, going by distances", "shortest_distances_Å": {"its H to the face's W": 2.67}, "bader_charge_of_the_bound_molecule_e": 0.07, "binding_energy_eV": {"r²SCAN+rVV10": -1.05, "rev-vdW-DF2": -0.85, "optB88-vdW": -1.07, "spread": "0.22 eV (21%)"}, "vibrations": "calculated", "desorption": {"log10_prefactor_per_second_at_250_C": 17.2, "log10_rate_constant_per_second": {"r²SCAN+rVV10": [5.8, 8.0, 9.4], "rev-vdW-DF2": [8.1, 9.9, 11.0], "optB88-vdW": [5.4, 7.7, 9.2], "spread": [2.7, 2.2, 1.8]}}}, "fastest_reaction_by_r²SCAN+rVV10_at_250_C": {"equation": "Ru(EtCp)₂ → C₁₄H₁₇Ru* + H*, by C–H scission, on the face's metal atoms", "doubts": ["Some of these results are doubtful; see the notes after them."], "sort": "scission of one of its C–H bonds on the face's metal atoms", "lengths_at_its_top_Å": {"C–H, parting": 1.47}, "bader_charge_of_the_gas's_atoms_at_its_end_e": -0.69, "barrier_eV": {"r²SCAN+rVV10": 0.55, "rev-vdW-DF2": 0.59, "optB88-vdW": 0.67, "spread": "0.12 eV (22%)"}, "top_eV": {"r²SCAN+rVV10": -0.49, "rev-vdW-DF2": -0.26, "optB88-vdW": -0.4, "spread": "0.23 eV (47%)"}, "reaction_energy_eV": {"r²SCAN+rVV10": -1.48, "rev-vdW-DF2": -1.13, "optB88-vdW": -1.26, "spread": "0.35 eV (24%)"}, "vibrations": "calculated", "log10_prefactor_per_second_at_250_C": 12.4, "notes_on_the_results": {"doubts": ["By r²SCAN+rVV10 at 250 °C its H could return within a second, so its rate holds only if that H is carried off."]}}, "log10_rate_of_the_fastest_reaction_per_site_per_second": {"r²SCAN+rVV10": [4.2, 3.9, 3.4], "rev-vdW-DF2": [2.8, 2.1, 1.6], "optB88-vdW": [4.0, 3.4, 2.8], "spread": [1.4, 1.8, 1.8]}, "other_reactions": [{"equation": "Ru(EtCp)₂ → C₁₄H₁₇Ru* + H*, by C–H scission, with the H going to the face's O", "r²SCAN+rVV10": {"reaction_energy_eV": -0.87}, "notes_on_the_results": {"doubts": ["At 250 °C its product mostly falls back."]}}, {"equation": "Ru(EtCp)₂ → Ru(EtCp)* + EtCp*", "doubts": ["Some of these results are doubtful; see the notes after them."], "r²SCAN+rVV10": {"top_eV": 0.23, "reaction_energy_eV": -1.91}, "notes_on_the_results": {"doubts": ["One of its bonds parts where no saddle was located, so its saddle is that of another stage.", "Its reaction energy is that of a lower form of the product, to which no way was calculated."]}}]}, "SiOCH": {"cell": "1.45 nm², 109 atoms before the gas, 1×1 k-points and 540 eV", "whole_molecule": {"held_by": "no bond or hydrogen bond, going by distances", "shortest_distances_Å": {"its C to the face's H": 2.1}, "bader_charge_of_the_bound_molecule_e": 0.03, "binding_energy_eV": {"r²SCAN+rVV10": -0.84, "rev-vdW-DF2": -0.77, "optB88-vdW": -1.1, "HSE06-D3(BJ)": -0.97, "ωB97M-V": -0.9, "spread": "0.33 eV (39%)"}, "vibrations": "calculated", "desorption": {"log10_prefactor_per_second_at_250_C": 17.3, "log10_rate_constant_per_second": {"r²SCAN+rVV10": [8.6, 10.3, 11.4], "rev-vdW-DF2": [9.3, 10.9, 11.9], "optB88-vdW": [5.5, 7.8, 9.3], "HSE06-D3(BJ)": [7.0, 9.0, 10.3], "ωB97M-V": [7.8, 9.6, 10.8], "spread": [3.8, 3.1, 2.6]}}}, "fastest_reaction_by_r²SCAN+rVV10_at_250_C": {"equation": "O–H* + Ru(EtCp)₂ → O–Ru(EtCp)* + EtCpH", "doubts": ["Some of these results are doubtful; see the notes after them."], "sort": "exchange of its EtCp with the face's O–H", "lengths_at_its_top_Å": {"O–H, parting": 1.24, "H–C, forming": 1.35, "Ru–O, forming": 2.17}, "barrier_eV": {"r²SCAN+rVV10": 2.02, "rev-vdW-DF2": 1.98, "optB88-vdW": 1.91, "HSE06-D3(BJ)": 2.21, "ωB97M-V": 2.35, "spread": "0.44 eV (22%)"}, "top_eV": {"r²SCAN+rVV10": 1.18, "rev-vdW-DF2": 1.2, "optB88-vdW": 0.81, "HSE06-D3(BJ)": 1.24, "ωB97M-V": 1.44, "spread": "0.63 eV (53%)"}, "reaction_energy_with_the_by_product_in_the_gas_eV": {"r²SCAN+rVV10": 1.98, "rev-vdW-DF2": 1.89, "optB88-vdW": 1.57, "HSE06-D3(BJ)": 1.96, "ωB97M-V": 2.02, "spread": "0.45 eV (23%)"}, "desorption_barrier_of_the_by_product_eV": {"r²SCAN+rVV10": 1.73, "rev-vdW-DF2": 1.62, "optB88-vdW": 1.71, "HSE06-D3(BJ)": 1.57, "ωB97M-V": 1.57, "spread": "0.16 eV (9%)"}, "vibrations": "calculated", "log10_prefactor_per_second_at_250_C": 12.2, "notes_on_the_results": {"doubts": ["A stretch of its way has no located saddle, and a higher one may lie there."]}}, "log10_rate_of_the_fastest_reaction_per_site_per_second": {"r²SCAN+rVV10": [-18.6, -14.5, -11.5], "rev-vdW-DF2": [-17.8, -13.6, -10.9], "optB88-vdW": [-13.9, -10.6, -8.3], "HSE06-D3(BJ)": [-18.7, -14.3, -11.4], "ωB97M-V": [-19.5, -15.1, -12.5], "spread": [5.6, 4.5, 4.2]}}}, "inhibitor_on_the_clean_surfaces": {"O-covered W": {"cell": "1.13 nm², 72 atoms before the gas, 3×3 k-points and 540 eV", "whole_molecule": {"held_by": "no bond or hydrogen bond, going by distances", "shortest_distances_Å": {"its H to the face's W": 2.93}, "bader_charge_of_the_bound_molecule_e": 0.07, "binding_energy_eV": {"r²SCAN+rVV10": -0.85, "rev-vdW-DF2": -0.71, "optB88-vdW": -0.89, "spread": "0.18 eV (21%)"}, "vibrations": "calculated", "desorption": {"log10_prefactor_per_second_at_250_C": 17.8, "log10_rate_constant_per_second": {"r²SCAN+rVV10": [8.9, 10.6, 11.7], "rev-vdW-DF2": [10.6, 12.0, 12.9], "optB88-vdW": [8.4, 10.2, 11.4], "spread": [2.2, 1.8, 1.5]}}}, "fastest_reaction_by_r²SCAN+rVV10_at_250_C": {"equation": "SiMe₃(NMe₂) → C₅H₁₄NSi* + H*, by C–H scission, on the face's metal atoms", "doubts": ["Some of these results are doubtful; see the notes after them."], "sort": "scission of one of its C–H bonds on the face's metal atoms", "lengths_at_its_top_Å": {"C–H, parting": 2.06}, "bader_charge_of_the_gas's_atoms_at_its_end_e": 0.01, "barrier_eV": {"r²SCAN+rVV10": 0.39, "rev-vdW-DF2": 0.31, "optB88-vdW": 0.38, "spread": "0.08 eV (21%)"}, "top_eV": {"r²SCAN+rVV10": -0.47, "rev-vdW-DF2": -0.4, "optB88-vdW": -0.52, "spread": "0.12 eV (26%)"}, "vibrations": "calculated", "log10_prefactor_per_second_at_250_C": 13.6, "notes_on_the_results": {"doubts": ["By r²SCAN+rVV10 at 250 °C its H could return within a second, so its rate holds only if that H is carried off.", "Another proposed path, which might be lower, came to nothing in DFT.", "Its reaction energy is that of a lower form of the product, to which no way was calculated."]}}, "log10_rate_of_the_fastest_reaction_per_site_per_second": {"r²SCAN+rVV10": [5.4, 5.1, 4.7], "rev-vdW-DF2": [5.3, 4.8, 4.2], "optB88-vdW": [5.4, 5.3, 4.9], "spread": [0.1, 0.5, 0.7]}, "other_reactions": [{"equation": "SiMe₃(NMe₂) → SiMe₃* + NMe₂*"}]}, "SiOCH": {"cell": "1.45 nm², 109 atoms before the gas, 1×1 k-points and 540 eV", "whole_molecule": {"held_by": "1 hydrogen bond between its N and the face's H", "shortest_distances_Å": {"its N to the face's H": 1.68}, "bader_charge_of_the_bound_molecule_e": 0.08, "binding_energy_eV": {"r²SCAN+rVV10": -0.84, "rev-vdW-DF2": -0.79, "optB88-vdW": -0.98, "HSE06-D3(BJ)": -0.88, "ωB97M-V": -0.82, "spread": "0.19 eV (23%)"}, "vibrations": "calculated", "desorption": {"log10_prefactor_per_second_at_250_C": 18.2, "log10_rate_constant_per_second": {"r²SCAN+rVV10": [9.3, 11.0, 12.2], "rev-vdW-DF2": [9.9, 11.5, 12.6], "optB88-vdW": [7.6, 9.7, 11.0], "HSE06-D3(BJ)": [8.8, 10.6, 11.8], "ωB97M-V": [9.5, 11.2, 12.3], "spread": [2.3, 1.8, 1.6]}}}, "fastest_reaction_by_r²SCAN+rVV10_at_250_C": {"equation": "O–H* + SiMe₃(NMe₂) → O–SiMe₃* + HNMe₂", "sort": "exchange of its NMe₂ with the face's O–H", "lengths_at_its_top_Å": {"O–H, parting": 1.65, "H–N, forming": 1.05, "Si–O, forming": 2.31}, "barrier_eV": {"r²SCAN+rVV10": 0.56, "rev-vdW-DF2": 0.52, "optB88-vdW": 0.49, "HSE06-D3(BJ)": 0.58, "ωB97M-V": 0.5, "spread": "0.09 eV (16%)"}, "top_eV": {"r²SCAN+rVV10": -0.28, "rev-vdW-DF2": -0.27, "optB88-vdW": -0.49, "HSE06-D3(BJ)": -0.3, "ωB97M-V": -0.32, "spread": "0.22 eV (79%)"}, "reaction_energy_with_the_by_product_in_the_gas_eV": {"r²SCAN+rVV10": -1.0, "rev-vdW-DF2": -0.93, "optB88-vdW": -1.06, "HSE06-D3(BJ)": -1.07, "ωB97M-V": -1.02, "spread": "0.14 eV (14%)"}, "desorption_barrier_of_the_by_product_eV": {"r²SCAN+rVV10": 0.41, "rev-vdW-DF2": 0.4, "optB88-vdW": 0.57, "HSE06-D3(BJ)": 0.46, "ωB97M-V": 0.45, "spread": "0.17 eV (41%)"}, "vibrations": "calculated", "log10_prefactor_per_second_at_250_C": 11.9}, "log10_rate_of_the_fastest_reaction_per_site_per_second": {"r²SCAN+rVV10": [0.6, 0.3, 0.0], "rev-vdW-DF2": [0.5, 0.2, 0.0], "optB88-vdW": [3.0, 2.2, 1.7], "HSE06-D3(BJ)": [0.8, 0.4, 0.2], "ωB97M-V": [1.1, 0.6, 0.4], "spread": [2.5, 2.0, 1.7]}}}, "inhibitor_layers": {"O-covered W": {"form": "a layer of SiC₃H₉ and C₂H₆N from SiMe₃(NMe₂), held by Si–O bonds (SiMe₃(NMe₂) → SiC₃H₉* + C₂H₆N*)", "doubts": ["Some of these results are doubtful; see the notes after them."], "molecules_in_the_cell": 2, "molecules_per_nm2": 1.2, "height_Å": 3.8, "bonds_to_the_face_of_its_largest_fragment": {"Si–O": {"for_each_molecule": 1.0, "mean_Å": 1.71}}, "share_of_the_face_hidden_from_above": 0.63, "widest_opening_from_above_Å": 3.4, "widest_opening_with_one_missing_Å": 8.9, "energy_of_adding_the_first_eV": {"r²SCAN+rVV10": -1.96, "rev-vdW-DF2": -1.7, "optB88-vdW": -1.84, "spread": "0.26 eV (13%)"}, "loss_by_heat": {"equation": "C₃H₉Si* → CH₃* + C₂H₆Si*", "doubts": ["Only the scission of one of each molecule's Si–C bonds was searched. Its other bonds may part far sooner.", "Some of these results are doubtful; see the notes after them."], "top_eV": {"r²SCAN+rVV10": 1.88, "rev-vdW-DF2": 1.78, "optB88-vdW": 1.88, "spread": "0.10 eV (5%)"}, "reaction_energy_eV": {"r²SCAN+rVV10": 0.58, "rev-vdW-DF2": 0.61, "optB88-vdW": 0.78, "spread": "0.20 eV (34%)"}, "vibrations": "calculated and estimated", "log10_rate_of_crossing_its_top_per_molecule_per_second": {"r²SCAN+rVV10": [-9.2, -4.9, -2.1], "rev-vdW-DF2": [-8.0, -4.0, -1.3], "optB88-vdW": [-9.1, -4.9, -2.1], "spread": [1.2, 0.9, 0.8]}, "notes_on_the_results": {"doubts": ["By r²SCAN+rVV10 at 250 °C its product mostly falls back, so its rate of crossing is an upper limit on its decomposing by this path.", "In C₃H₉Si* → CH₃* + C₂H₆Si* nothing was followed to the gas. Its products lie where the path ended, which may be far above their lowest places. So the molecule may decompose nearly as fast as it crosses that top."]}}, "notes_on_the_results": {"doubts": ["Its first molecule's energy is -1.96 eV in r²SCAN+rVV10, where the separate calculation of its reactions on the clean face gave -1.52, at another site or in another pose or cell."]}}, "SiOCH": {"form": "a layer of SiC₃H₉ from SiMe₃(NMe₂), held by Si–O bonds, in place of some of the face's H (SiMe₃(NMe₂) + H* → SiC₃H₉* + C₂H₇N)", "doubts": ["Some of these results are doubtful; see the notes after them."], "molecules_in_the_cell": 1, "molecules_per_nm2": 0.7, "height_Å": 3.1, "bonds_to_the_face": {"Si–O": {"for_each_molecule": 1.0, "mean_Å": 1.65}}, "share_of_the_face_hidden_from_above": 0.2, "widest_opening_from_above_Å": 10.4, "face's_protons_left_in_the_cell": {"O–H": 1}, "energy_of_adding_the_first_eV": {"r²SCAN+rVV10": -1.0, "rev-vdW-DF2": -0.94, "optB88-vdW": -1.09, "HSE06-D3(BJ)": -1.1, "ωB97M-V": -1.03, "spread": "0.16 eV (16%)"}, "loss_by_H₂": {"equation": "C₃H₉Si* + H₂ → C₃H₁₀Si + H*", "top_eV": {"r²SCAN+rVV10": 2.55, "rev-vdW-DF2": 2.48, "optB88-vdW": 2.53, "HSE06-D3(BJ)": 2.57, "ωB97M-V": 2.67, "spread": "0.19 eV (7%)"}, "reaction_energy_with_the_by_product_in_the_gas_eV": {"r²SCAN+rVV10": 1.37, "rev-vdW-DF2": 1.31, "optB88-vdW": 1.5, "HSE06-D3(BJ)": 1.38, "ωB97M-V": 1.38, "spread": "0.19 eV (14%)"}, "vibrations": "calculated", "log10_rate_per_molecule_per_second": {"r²SCAN+rVV10": [-27.3, -21.4, -17.4], "rev-vdW-DF2": [-26.5, -20.7, -16.8], "optB88-vdW": [-27.1, -21.2, -17.2], "HSE06-D3(BJ)": [-27.5, -21.5, -17.5], "ωB97M-V": [-28.8, -22.6, -18.4], "spread": [2.3, 1.9, 1.6]}}, "notes_on_the_results": {"doubts": ["One more molecule can be added, and only our criterion on its energy stops the layer there."]}}}, "precursor_on_a_full_layer": {"O-covered W": {"cell": "1.70 nm², with 152 atoms in the slab and its layer, 2×2 k-points and a cutoff of 540 eV", "not_searched": ["The clean face's reaction Ru(EtCp)₂ → Ru(EtCp)* + EtCp* wasn't searched here.", "The clean face's reaction Ru(EtCp)₂ → C₁₄H₁₇Ru* + H*, by C–H scission, with the H going to the face's O wasn't searched here."], "whole_molecule": {"held_by": "no bond or hydrogen bond, going by distances", "shortest_distances_Å": {"its H to the face's W": 3.14}, "height_of_its_Ru_above_the_undisturbed_layer's_highest_heavy_atom_Å": 1.8, "bader_charge_of_the_bound_molecule_e": 0.0, "binding_energy_eV": {"r²SCAN+rVV10": -1.09, "rev-vdW-DF2": -0.94, "optB88-vdW": -1.3, "spread": "0.36 eV (33%)"}, "vibrations": "estimated", "desorption": {"log10_prefactor_per_second_at_250_C": 18.2, "log10_rate_constant_per_second": {"r²SCAN+rVV10": [6.6, 8.8, 10.3], "rev-vdW-DF2": [8.4, 10.3, 11.6], "optB88-vdW": [4.0, 6.8, 8.6], "spread": [4.4, 3.5, 3.0]}}}, "fastest_reaction_by_r²SCAN+rVV10_at_250_C": {"equation": "Ru(EtCp)₂ → C₁₄H₁₇Ru* + H*, by C–H scission, on the face's metal atoms", "doubts": ["Some of these results are doubtful; see the notes after them."], "sort": "scission of one of its C–H bonds on the face's metal atoms", "lengths_at_its_top_Å": {"C–H, parting": 1.49}, "barrier_eV": {"r²SCAN+rVV10": 1.45, "rev-vdW-DF2": 1.55, "optB88-vdW": 1.65, "spread": "0.20 eV (14%)"}, "top_eV": {"r²SCAN+rVV10": 0.36, "rev-vdW-DF2": 0.61, "optB88-vdW": 0.34, "spread": "0.27 eV (75%)"}, "reaction_energy_eV": {"r²SCAN+rVV10": -0.45, "rev-vdW-DF2": -0.07, "optB88-vdW": -0.36, "spread": "0.38 eV (84%)"}, "vibrations": "estimated", "log10_prefactor_per_second_at_250_C": 12.4, "notes_on_the_results": {"doubts": ["By r²SCAN+rVV10 at 250 °C its H could return within a second, so its rate holds only if that H is carried off."]}}, "log10_rate_of_the_fastest_reaction_per_site_per_second": {"r²SCAN+rVV10": [-5.5, -4.8, -4.3], "rev-vdW-DF2": [-8.5, -7.3, -6.4], "optB88-vdW": [-5.7, -4.7, -4.2], "spread": [3.0, 2.6, 2.2]}}, "SiOCH": {"cell": "1.45 nm², with 121 atoms in the slab and its layer, 1×1 k-points and a cutoff of 540 eV", "whole_molecule": {"held_by": "no bond or hydrogen bond, going by distances", "shortest_distances_Å": {"its C to the face's H": 2.61}, "height_of_its_Ru_above_the_undisturbed_layer's_highest_heavy_atom_Å": 0.3, "bader_charge_of_the_bound_molecule_e": 0.01, "binding_energy_eV": {"r²SCAN+rVV10": -0.72, "rev-vdW-DF2": -0.67, "optB88-vdW": -0.98, "HSE06-D3(BJ)": -0.82, "ωB97M-V": -0.82, "spread": "0.31 eV (43%)"}, "vibrations": "estimated", "desorption": {"log10_prefactor_per_second_at_250_C": 18.2, "log10_rate_constant_per_second": {"r²SCAN+rVV10": [10.9, 12.4, "at once"], "rev-vdW-DF2": [11.6, 12.9, "at once"], "optB88-vdW": [7.9, 9.9, 11.2], "HSE06-D3(BJ)": [9.7, 11.4, 12.5], "ωB97M-V": [9.7, 11.4, 12.5], "spread": [3.7, 3.0, null]}}}, "fastest_reaction_by_r²SCAN+rVV10_at_250_C": {"equation": "O–H* + Ru(EtCp)₂ → O–Ru(EtCp)* + EtCpH", "sort": "exchange of its EtCp with the face's O–H", "lengths_at_its_top_Å": {"O–H, parting": 1.26, "H–C, forming": 1.35, "Ru–O, forming": 2.14}, "barrier_eV": {"r²SCAN+rVV10": 2.51, "rev-vdW-DF2": 2.48, "optB88-vdW": 2.36, "HSE06-D3(BJ)": 2.73, "ωB97M-V": 2.84, "spread": "0.48 eV (19%)"}, "top_eV": {"r²SCAN+rVV10": 1.79, "rev-vdW-DF2": 1.81, "optB88-vdW": 1.38, "HSE06-D3(BJ)": 1.9, "ωB97M-V": 2.01, "spread": "0.63 eV (35%)"}, "reaction_energy_with_the_by_product_in_the_gas_eV": {"r²SCAN+rVV10": 2.46, "rev-vdW-DF2": 2.47, "optB88-vdW": 2.09, "HSE06-D3(BJ)": 2.47, "ωB97M-V": 2.47, "spread": "0.38 eV (15%)"}, "desorption_barrier_of_the_by_product_eV": {"r²SCAN+rVV10": 1.43, "rev-vdW-DF2": 1.43, "optB88-vdW": 1.5, "HSE06-D3(BJ)": 1.28, "ωB97M-V": 1.28, "spread": "0.22 eV (15%)"}, "vibrations": "estimated", "log10_prefactor_per_second_at_250_C": 12.8}, "log10_rate_of_the_fastest_reaction_per_site_per_second": {"r²SCAN+rVV10": [-24.7, -19.2, -15.8], "rev-vdW-DF2": [-24.7, -19.3, -16.0], "optB88-vdW": [-20.2, -15.6, -12.7], "HSE06-D3(BJ)": [-24.8, -19.7, -16.6], "ωB97M-V": [-25.2, -20.5, -17.4], "spread": [5.0, 4.9, 4.7]}}}, "precursor_on_a_layer_with_one_molecule_missing": {"O-covered W": {"cell": "1.70 nm², with 130 atoms in the slab and its layer, 2×2 k-points and a cutoff of 540 eV", "not_searched": ["No further reaction was searched, since in the learned potential the precursor reacts freely with the face itself."], "whole_molecule": {"held_by": "no bond or hydrogen bond, going by distances", "shortest_distances_Å": {"its H to the face's W": 2.84}, "height_of_its_Ru_above_the_undisturbed_layer's_highest_heavy_atom_Å": 1.3, "bader_charge_of_the_bound_molecule_e": -0.01, "binding_energy_eV": {"r²SCAN+rVV10": -1.16, "rev-vdW-DF2": -1.01, "optB88-vdW": -1.33, "spread": "0.32 eV (28%)"}, "vibrations": "estimated", "desorption": {"log10_prefactor_per_second_at_250_C": 18.2, "log10_rate_constant_per_second": {"r²SCAN+rVV10": [5.8, 8.2, 9.8], "rev-vdW-DF2": [7.6, 9.6, 11.0], "optB88-vdW": [3.8, 6.5, 8.4], "spread": [3.8, 3.1, 2.6]}}}, "fastest_reaction_by_r²SCAN+rVV10_at_250_C": {"equation": "Ru(EtCp)₂ → C₁₄H₁₇Ru* + H*, by C–H scission, on the face's metal atoms", "doubts": ["Some of these results are doubtful; see the notes after them."], "sort": "scission of one of its C–H bonds on the face's metal atoms", "lengths_at_its_top_Å": {"C–H, parting": 1.57}, "barrier_eV": {"r²SCAN+rVV10": 0.75, "rev-vdW-DF2": 0.8, "optB88-vdW": 0.91, "spread": "0.16 eV (21%)"}, "top_eV": {"r²SCAN+rVV10": -0.41, "rev-vdW-DF2": -0.21, "optB88-vdW": -0.42, "spread": "0.21 eV (51%)"}, "reaction_energy_eV": {"r²SCAN+rVV10": -1.13, "rev-vdW-DF2": -0.82, "optB88-vdW": -1.02, "spread": "0.31 eV (27%)"}, "vibrations": "estimated", "log10_prefactor_per_second_at_250_C": 13.5, "notes_on_the_results": {"doubts": ["By r²SCAN+rVV10 at 250 °C its H could return within a second, so its rate holds only if that H is carried off."]}}, "log10_rate_of_the_fastest_reaction_per_site_per_second": {"r²SCAN+rVV10": [4.1, 3.5, 2.9], "rev-vdW-DF2": [2.3, 1.7, 1.3], "optB88-vdW": [3.9, 3.6, 3.0], "spread": [1.8, 1.9, 1.7]}}, "SiOCH": "The cell holds one molecule, so this is the clean surface."}, "comparison": {"about": "These are calculated steps on ideal slabs, and no forecast of whether or where a film grows, even where the methods agree. A rule that we built on such steps called 22 of 50 published cases of selective deposition rightly (44%), where always saying “no selectivity” gets 25. What follows comes from the same states as the rates above. The precursor's uptake is how often an empty site gains it for at least a second. Where the bound molecule stays that long, every collision is assumed to count, less any that a calculated saddle before that state turns back. Otherwise it's the collisions times the chance of its likeliest reaction that leaves its central atom there. It has a range where a product can fall back or carry that atom off, or where the whole molecule, if it ignored its neighbours, would fill most sites but leaves within a second, as the further step that uses that state up takes a second or no time. Where r²SCAN+rVV10 has a by-product leave within that second, its calculated exit is the further step, and gives no range. By our own criterion the inhibitor stays where a lone molecule takes the layer's form within 100 s at 100 Pa, and then can't return to the gas within a second. A form that loses an H to a metal, or an acidic one to a bare metallic nitride's N or a metal's adsorbed O (whose hop to the metal is assumed), stays instead unless it's over 0.2 eV uphill in free energy, with that H adsorbed or gone as H₂ at 0.1 Pa, and always where we lack the H's energy. The layer is then taken to be complete, unless heat removes one of its molecules, or takes one over the top of a scission on a metal (other than a β hydrogen's), within a second, which may only thin it, and the precursor then has no rate. Nor has it where a form that wouldn't last crosses such a top, or loses one of two fragments other than H, sooner than it returns to the gas. Otherwise, where no form stays the surface is taken to be clean, though a few molecules may still break there, and where only another form does, whose layer wasn't calculated, the precursor has no rate. A layer is full by our own cut-off on what a further molecule gains, and a missing molecule's site is as it was before the inhibitor came. Further bonds, cross-links and reactions of a molecule's leftover ligands are left out, and only a few sorts of loss were searched. A form that has given off a by-product is assumed not to return, though on a hydroxylated oxide it might, by taking a neighbouring OH's proton.", "the_inhibitor's_fate": {"O-covered W": {"note": "These leave out a possible way of decomposing, which wasn't searched.", "r²SCAN+rVV10": ["stays", "stays", "stays"], "rev-vdW-DF2": ["reacts too slowly to stay", "reacts too slowly to stay", "reacts too slowly to stay"], "optB88-vdW": ["stays", "stays", "stays"]}, "SiOCH": {"note": "These leave out its decomposition, which has no calculated rate.", "r²SCAN+rVV10": ["stays", "stays", "stays"], "rev-vdW-DF2": ["stays", "stays", "stays"], "optB88-vdW": ["stays", "stays", "stays"], "HSE06-D3(BJ)": ["stays", "stays", "stays"], "ωB97M-V": ["stays", "stays", "stays"]}}, "log10_of_the_precursor's_uptake_on_O-covered W_over_that_on_SiOCH": {"without the inhibitor": {"r²SCAN+rVV10": ["18.8 to 22.8", 18.4, 15.0], "rev-vdW-DF2": ["17.7 to 21.9", "15.7 to 17.1", "12.6 to 13.8"], "optB88-vdW": ["14.3 to 17.9", 14.0, "11.1 to 12.1"], "spread": [4.9, 4.4, 3.9]}}, "at_250_C": {"the inhibitor": "By r²SCAN+rVV10, on O-covered W the inhibitor stays, and on SiOCH it stays. On O-covered W the layer may decompose far sooner than calculated, by a scission that wasn't searched. On O-covered W no rate is given for the layer's loss by H₂. On SiOCH one more molecule would still lower the free energy, by about 0.4 eV, so a real layer may be denser, and may block better. On SiOCH the layer that we call full hides only 20% of the face, not counting any groups of the face's own. On SiOCH no rate is given for the layer's loss by heat. By rev-vdW-DF2, on O-covered W it reacts too slowly to stay.", "without the inhibitor": "By r²SCAN+rVV10, on O-covered W the precursor is taken up by reacting (Ru(EtCp)₂ → C₁₄H₁₇Ru* + H*, by C–H scission, on the face's metal atoms), at about 10^4 s⁻¹. On O-covered W that holds only if the H that it loses doesn't return. On SiOCH the precursor is taken up by reacting (O–H* + Ru(EtCp)₂ → O–Ru(EtCp)* + EtCpH), at under 10^-10 s⁻¹. On SiOCH part of that reaction's way has no calculated top, so the rate may be too high. Its calculated uptake is at least tenfold faster on O-covered W by all 3 methods."}}, "run_times": {"about": "Measured hours of all the calculations that this pair draws on, most of which other records share. A card is a GPU.", "programs": ["dft", "dft", "PET-MAD-S 1.6.0", "dft-python", "simple-dftd3 1.7"], "r²SCAN+rVV10": {"core_hours": 2017.92, "card_hours": 0.04}, "rev-vdW-DF2": {"core_hours": 190.38}, "optB88-vdW": {"core_hours": 180.32}, "HSE06-D3(BJ)": {"core_hours": 0.42, "card_hours": 0.15}, "ωB97M-V": {"core_hours": 1.03, "card_hours": 0.32}, "searches, and other runs": {"core_hours": 517.01, "card_hours": 0.18}}}